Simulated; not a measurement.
{"formula": "SiS2", "space_group": "P2_1/c", "property": "point defect", "of": {"defect": "Cl on S's site", "site": ["S", "4e", 0.4054, 0.1372, 0.5843]}, "method": {"name": "DD-RSH-CAM supercell at one k-point, with the atoms held where r²SCAN left them after a search in PBEsol, and corrected for its size", "program": "VASP 6.6.1, with our DFT code for the band gap and the permittivities, and pydefect 0.10.1 for the correction", "known_error": "Seventeen donors' levels were 0.19 eV from measured ones on average, but the six deeper than 0.1 eV were 0.4 off and the worst 1.7."}, "notes": ["Only the nearest neighbours are listed, so longer bonds may be left out.", "The remaining notes are on the crystal's structure and ground state.", "The gap in r²SCAN is typically 20 to 30% too narrow, by our tests."], "caution": "The crystal's structure or ground state is in some doubt; see the notes after the results.", "structure": {"cell": {"a": 7.39, "b": 7.52, "c": 15.081, "beta": 101.89}, "sites": [["Si", "4e", 0.0591, 0.1406, 0.3365], ["Si", "4e", 0.1966, 0.1294, 0.6645], ["Si", "4e", 0.3653, 0.1295, 0.0009], ["S", "4e", 0.0863, 0.611, 0.9036], ["S", "4e", 0.0894, 0.1276, 0.921], ["S", "4e", 0.2242, 0.6228, 0.2308], ["S", "4e", 0.2554, 0.1409, 0.2495], ["S", "4e", 0.4054, 0.1372, 0.5843], ["S", "4e", 0.4143, 0.6184, 0.5713]], "relaxed_in": "r²SCAN", "starting_structure": "a calculated one from the Materials Project"}, "values": {"host_band_gap_eV": 4.68, "stable_charges": [1, 0, -1], "transition_levels": [{"charges": "+1/0", "above_valence_band_eV": 2.99, "below_conduction_band_eV": 1.69}, {"charges": "0/-1", "above_valence_band_eV": 3.54, "below_conduction_band_eV": 1.15}]}, "ground_state": {"method": "r²SCAN", "program": "our DFT code", "energy_above_hull_meV_per_atom": 18, "magnetic_order": "none"}, "notes_on_the_results": {"notes": ["Charges from +1 to −1 were calculated, in a supercell of 72 atoms whose images lie 10.5 Å apart. There, at one mean-value k-point, away from Γ, VASP relaxed 14 defect structures with PBEsol, and then, with r²SCAN, the best at each charge that the defect held. A relaxation stops, often at its first step in the second functional, once it is predicted to gain under 4 meV more in the first or 8 meV in the second, and that gain is counted. One that runs out of steps may have up to 50 meV left. The size correction (after Kumagai and Oba) uses a static permittivity of 5.5 to 6.4 by axis. Of three sites it is on the one that is lowest at a charge of +1, by 0.08 and 0.09 eV in PBEsol. Its other charges were started only there, and on another site its levels may differ. Of the six sites that S has, only three were calculated.", "VASP then ran DD-RSH-CAM on three of the defect's structures and on the perfect cell, with the atoms held. Those are the states that were stable in r²SCAN or might become so, and the hybrid hasn't tested any other charge. The valence-band top is the perfect cell's highest level, moved by r²SCAN's step from its k-point to the true top, and the gap of 4.7 eV is DD-RSH-CAM's by our DFT code. DD-RSH-CAM's share of exact exchange falls from 100% at short range to 22% at long range, which is the inverse of the crystal's electronic permittivity, and is half way between at 0.4 Å.", "As the Fermi level rises through the gap, the defect's charge goes from +1 to 0, then −1. (+1/0) lies 2.99 eV above the valence-band top and 1.69 eV below the conduction-band bottom. (0/−1) lies 3.54 eV above the valence-band top and 1.15 eV below the conduction-band bottom.", "Counting from the valence-band top, the study from r²SCAN's energies, in HSE06's gap of 3.9 eV, has (+1/0) at 2.51 eV; (0/−1) at 2.94 eV. That puts (+1/0) 1.35 eV and (0/−1) 0.92 eV below HSE06's conduction-band bottom.", "At a charge of +1, it has 2 Si at 2.28 Å, where S had 2 Si at 2.15 Å. At a charge of 0, with one unpaired electron and 52% of the atoms' spin on one Si, it has 1 Si at 2.05 Å, where S had 2 Si at 2.15 Å (of which 1 Si is now 3.05 Å away), and lies 0.7 Å off the site. At a charge of −1, it has 1 Si at 2.14 Å, where S had 2 Si at 2.15 Å (of which 1 Si is now 2.97 Å away), and lies 0.9 Å off the site.", "The remaining notes are on the crystal's structure and ground state.", "The crystal lies 18 meV per atom above another structure of this formula, one built by analogy with a form of GeS₂, in space group P2_1/c too, whose strongest bonds, judged by their lengths, form layers.", "Another structure of this formula, a measured one (COD 1010272) in space group Ibam, whose strongest bonds, judged by their lengths, form chains, lies 16 meV per atom below the crystal."]}, "run_times": {"this_property": ["Our DFT code, r²SCAN DFPT permittivity and Born charges with their ground state (36 atoms, 12 k-points, further k-points of its own for the field's response): 52 s on 16 vCPUs (AMD EPYC).", "Our DFT code, RPA@r²SCAN dielectric matrix at one q-point with its ground state (36 atoms, 2 k-points, 3,421 empty bands, 100 eV screening cutoff): 7.5 min on 16 vCPUs (Intel Xeon).", "Our DFT code, DD-RSH-CAM single point (36 atoms, 9 k-points): 88 s on 32 vCPUs (AMD EPYC).", "Our DFT code, DD-RSH-CAM's screened stand-in single point with band energies (36 atoms, 9 k-points, bands at 1 k-point): 2.0 min on 32 vCPUs (AMD EPYC).", "Our DFT code, r²SCAN single point (36 atoms, 12 k-points): 10 s on 4 vCPUs (AMD EPYC).", "Our DFT code, HSE06 single point with band energies (36 atoms, 9 k-points, bands at 1 k-point): 1.7 min on 32 vCPUs (AMD EPYC).", "Our DFT code, r²SCAN single point with band energies (36 atoms, 24 k-points, bands at 4 k-points): 14 s on 16 vCPUs (AMD EPYC).", "Our DFT code, r²SCAN DFPT Γ-point phonons, permittivity and Born charges with their ground state (36 atoms, 12 k-points, further k-points of its own for the field's response): 2.0 min on 16 vCPUs (AMD EPYC).", "pydefect, finite-size charge corrections, 15 runs: 2 to 4 s each on 4 vCPUs (AMD EPYC), summing to 38 s.", "Its runs, timed or not, include those on the perfect crystal, and the semilocal search for the defect's structures."]}}